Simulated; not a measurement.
{"film": "Mo", "face": "Mo(111)", "precursor": "MoCl5", "co_reactants": ["H2"], "about": "A calculated cycle of thermal atomic layer deposition (ALD), in growth on one face of the film itself, so it says nothing of nucleation on another material. Its values are calculated, and use a measurement only where they say so. The precursor and the process may never have been tried, and volatility wasn't calculated. * marks an adsorbed species, (g) a gas and (s) a solid. Formulas show which atoms are joined, and no multiple bonds.", "caveat": "In rev-vdW-DF2's tests of this slab with Cl, CO and an adatom, a finer k-mesh than the energies' moved an energy of adsorption by up to 0.03 eV (1.5%), a wider cell (where the site was the same) by 0.010 eV (0.6%), and more held layers by 0.06 eV (3.7%), where the percentages are of those energies' mean size.", "series": ["Thermal ALD on Mo(111) with H2, in which the metal's precursor changes", "Thermal ALD on Mo(111) from MoCl5, in which the co-reactant changes", "Thermal ALD from MoCl5 and H2, in which the film or its face changes"], "conditions": "MoCl5 at 10 Pa for 2 s, then H2 at 100 Pa for 10 s, each followed by 5 s in vacuum.", "method": {"slab": "The slab was cut from the crystal at rev-vdW-DF2's lattice (a = 3.149 Å), and is 9.7 Å thick, with its lowest 50% of atoms held. In rev-vdW-DF2 its surface energy is 8% above that of the lowest face that was tried, (110).", "dft": "Plane-wave PAW DFT in our DFT code. Each adsorbed fragment and each step was calculated alone on a slab about 11 to 14 Å wide. Learned potentials proposed poses and paths, and rev-vdW-DF2 gave the structures and the adsorbates' harmonic vibrations. r²SCAN+rVV10, optB88-vdW and RPBE are single points on those. optB88-vdW is close kin to rev-vdW-DF2, so their agreement shows little. RPBE has no dispersion, and can leave a molecule unbound on those structures, which acts as a false barrier to its landing, so its kinetics means little for bulky precursors.", "network": "The steps were listed by rule: the loss of each ligand, the scissions of small fragments, chosen transfers of H and of ligands, and the ways to volatile products. A step outside that list may be faster. A metal complex or silane that any of our cycles doses is taken only in the pose in which it lands, even where a step makes it on the face. Some have a form that is lower by 0.2 to about 2 eV, so such a step can be far too slow.", "rates": "Harmonic transition-state theory, on the adsorbates' own modes less a saddle's lowest, with those under 50 cm⁻¹ raised to that, and ideal gases with their full entropy. There's no tunnelling, and equivalent paths count once. Diffusion and a molecule's landing in its adsorbed state are assumed to have no barrier. An atom joins or leaves a solid, with no barrier, as a bare adatom. On a flat face a lone one usually lies well above the solid, so the last ligand may leave more easily at a real step or island. A metal atom can also do so with one of the face's O, as at a kink, and in a further run with one halogen. Either can give etching, which may or may not be real. Where DFT's layers of a compound film's own elements, or of Al or Zn, gather into islands, atoms also pass straight between those and the solids, which can speed etching as well as growth, though a step's values are a lone adatom's. Other atoms first have to leave theirs.", "simulation": "Our own mean-field rate equations, with 15 sites a nm² and nothing fitted to measurements, ran from the clean face for up to 100 cycles. Residues can go on building up for thousands, so even a growth that isn't marked as still changing may later fall, or stop. By-products never return, one with a metal, Si or B but no C or H leaves no faster than its vapour pressure in that functional allows (where it isn't also a reactant, and the calculated solids and 100 Pa of O2 can make it up; RPBE's is often many powers of ten above the others', and can give false etching), and the face keeps its structure. In a cycle, residues stay on top and block the face, and a solid that their chemical potentials favour is only noted. The precursor was also run by itself, on the steps that all its cycles on this face share, and once more with its metal's carbides, nitrides, oxides and phosphides free to grow and one atomic layer of the film within reach. Any carbon of its own can also become graphite, with no barrier, in a third such run, and in no other. In those three its own O, and its N except on a nitride, are crowded as its other fragments are. No other solid has a surface of its own, so the model can miss the growth of an oxide that ends a real window. The cycles ended sooner only where they repeated exactly, or were very slow to integrate. Any others are marked as still changing if their deposit varied by over 5% plus 0.005 atoms a nm² in the last 30, unless they swing. A swing's mean can depend on the time steps. Bare foreign adatoms that are under 1e-20 a site name no solid, unless the face also holds islands of them, or bare carbon chains.", "crowding": "A fragment's binding weakens as in DFT's layers of it, or of one with the same two or more atoms other than H, and steeply beyond the densest, which a small cell can make too sharp for a large ligand. Any other, and NH3, is raised by the layer's spreading pressure times its van der Waals footprint, and if it's volatile by at most its binding. Any attraction in DFT's layers is left out, unless single atoms gather into islands. A gas with a calculated vapour pressure counts as volatile above 1e-4 Pa, a sharp switch that can itself start or stop the growth. Only this cycle's own layers lend their curves, so another cycle on this face may crowd the same fragment differently. A molecule that may lie on top of the layer takes almost no room, so one that evaporates slowly can pile up past a layer. A metal complex's saddle is raised as its reactants are, and any other by the mean of its two sides. There are no hydrogen bonds between unlike species, so NH3 and H2O are hindered too much. In 5678 of our rev-vdW-DF2 calculations of a fragment or a saddle in a layer of another, made after this rule was chosen, the mean rise was 0.52 eV, and 0.80 eV by this rule, whose mean error was 0.50 eV (77% of the rises' mean size). 40% of those layers were of O, CO, Cl or F, and 75% on pure metals. A full layer can jam, since a step's products need their whole size in it, which can give a false lack of growth. Growth can be very sensitive to those sizes: making one residue 7% smaller cut one cycle's a hundredfold, and giving fragments that differ only in H their own sizes, in place of one, moved some onsets by over 200 K, in several functionals alike. The model also assumes that H crowds only H, that bare metal atoms crowd only each other, that a co-reactant's own O, N, halogen, Si, B, Al or Zn species crowd only each other (but for O beside a halide or oxide precursor), and that all the rest crowd each other. In DFT's layers those groups do crowd each other. The assumption stands in for a real layer's defects and for reactions on top of it, so the groups' amounts can add up to more than a real face holds. One further run has a single group."}, "checks_against_measurements": ["This model missed our pass mark against published processes (70% of each outcome right, and temperatures within 50 K, better than guessing their median and 75% in order). So did an earlier version, whose cases guided its changes. It ran at its own doses, on flat faces, and is fitted to no case, but wasn't built blind to any. Growth counted, self-limited or not, at any temperature that the paper tried, unless one foreign solid stayed favoured. The figures are rev-vdW-DF2's. Its new cases are too few for a pass. Of 6 processes that grew the metal, it grew it in 3, but all of those are just old cases with one more dose. In 6 that grew an oxide or a nitride, it grew no metal, but nothing else either. For 7 precursors, its temperatures of decomposition were a mean 219 K from the published ones (42% of the absolute temperature; +162 K with its sign), or 120 K (23%; +40 K) if their carbon can become graphite, against 85 K for guessing their median. Many of the published ones are only upper bounds, and one is disputed. On the old cases, which are no test of the changes, it grew the metal in 19 of the 24 that did (RPBE in 4, and rev-vdW-DF2 in 2 if every adsorbate crowds every other), and wrongly in 3 of the 11 that didn't. It was off by 78 K (16%; +58 K) in 18 lowest reported temperatures of growth, against 47 K for guessing, and by 267 K (50%; +255 K) in 8 of decomposition, or 126 K (24%; +37 K) with graphite, against 86 K. Temperatures outside 50 to 650 °C count as those ends, and without graphite 9 of the 15 precursors didn't decompose below 650 °C. Most of the processes that grew the metal burn the ligands of Ru, Rh or Ir, and none confirms the model's growth from a chloride, or of a silicide or an aluminide.", "The model also missed our pass mark on published processes for Co, Cu, Ni, Pt, W and four nitrides, with no silicide or aluminide among them. They were listed beforehand, but the model was then changed after runs on closely related cycles, and a few weren't calculated. In rev-vdW-DF2 it grew the metal in 13 of 15 that did (7 if every adsorbate crowds every other, and 4 in RPBE), though two of those were only a Cu precursor's own decomposition. The count stayed at 13 until more of nitrogen's steps were added, which made it 14, but that came after these results had been seen, so the gain is no test. It grew the metal in just 2 of 12 more that had been set aside as poorer tests. It grew a conducting nitride in 2 of 10 that did, and only from 450 °C. Of 28 that gave an oxide, another nitride or nothing, it wrongly grew the conductor in 11 (4 with that crowding), and nothing in 14. With O₂ or O₃ as the only co-reactant, all 12 processes of Co, Cu, Ni and W really gave oxides, but it gave the metal in 7. It was off by a mean 122 K (23% of the absolute temperature; +89 K with its sign) in 11 lowest reported temperatures of growth, most of all on the nitrides, against 79 K for guessing their median. In 11 temperatures of decomposition, many only bounds and none on Cu or Ni, it was off by 264 K (51%; +264 K), or 135 K (26%; +84 K) with graphite, against 66 K. Those figures count as 650 °C the 2 that didn't grow below that, and the 7 that didn't decompose (1 with graphite).", "Against the tabulated enthalpies of 26 whole reactions of 12 precursors (halides, carbonyls and RuO₄), for each molecule of precursor, the mean absolute error was 1.57 eV (47% of the mean size) in rev-vdW-DF2, 1.59 (47%) in r²SCAN+rVV10, 1.94 (57%) in optB88-vdW and 1.76 (52%) in RPBE. Every one was too far uphill in every method, so the methods' spread doesn't show this error. VASP repeated three of them in all but RPBE, and was a further 0.05 to 0.36 eV uphill (2% to 13% of the error). In rev-vdW-DF2, 93 differences between them of over 0.3 eV (5.1 on average) were 15% off, and 95% had the right sign. So rev-vdW-DF2 missed our pass mark (0.5 eV and 15%). For 3 that burn two precursors' ligands, the mean absolute error was 5.53 eV (8.9% of the mean size) in rev-vdW-DF2, 4.46 (7.1%) in r²SCAN+rVV10, 5.67 (9.1%) in optB88-vdW and 4.88 (7.8%) in RPBE. So rev-vdW-DF2 missed our pass mark (the same).", "Against 15 barriers of small molecules on Ru, Rh, Ir and NiAl, derived from measurements (three are those of functionals that match molecular beams, one of them RPBE), the mean absolute error was 0.41 eV (46% of the mean size) in rev-vdW-DF2, 0.50 (55%) in r²SCAN+rVV10, 0.35 (39%) in optB88-vdW and 0.16 (18%) in RPBE. On average rev-vdW-DF2 put the 7 from the gas 0.56 eV (77%) too low, the 5 splittings on the surface 0.29 eV (31%) too low and the 3 recombinations 0.28 eV (22%) too high. In rev-vdW-DF2, 29 differences between them of over 0.2 eV (0.87 on average) were 58% off, and 86% had the right sign. So rev-vdW-DF2 missed our pass mark (0.2 eV and 25%, with differences under 50% off and 85% right in sign). RPBE met it. Trends between faces are barely tested. No measured case had a halogen, a precursor or a large ligand, or was on Mo or a silicide.", "Against 9 binding energies of H, O and small molecules on Ru, Rh and Ir, derived from measurements, the mean absolute error was 0.33 eV (29% of the mean size) in rev-vdW-DF2, 0.49 (43%) in r²SCAN+rVV10, 0.33 (29%) in optB88-vdW and 0.29 (25%) in RPBE. In rev-vdW-DF2, all of them were too strong. RPBE's error is mostly that of NH₃ and two alkanes, which it binds too weakly or not at all. In rev-vdW-DF2, 7 differences between them of over 0.2 eV (0.61 on average) were 25% off, and 100% had the right sign. So rev-vdW-DF2 missed our pass mark (0.2 eV and 25%, with differences under 50% off and 85% right in sign). Trends between faces are barely tested. No measured case had a halogen, a precursor or a large ligand, or was on Mo or a compound."], "this_network": {"fragments": 11, "steps": {"with a saddle": 6, "with no saddle on their lowest proposed path": 1, "with an estimated top": 1, "dropped, since a fragment of theirs falls apart by itself": 3, "left out for want of a value": 1}, "layers": 2, "left_out": ["H2* + Cl* → HCl* + H*"]}, "how_steps_are_given": "Each functional's list is the reaction energy and the barrier (electronic, in eV), and log10 of the rate constant per second at 200, 300 and 400 °C. All are for the bare face, and count from reactants that lie apart, so crowding changes them. A rate is the constant times each reactant's coverage, and a landing's is for one site at its dose's pressure. The bonds and the prefactor are rev-vdW-DF2's, and the prefactor goes with the electronic barrier at 300 °C. The lists of fastest steps rank only scissions, chosen transfers and desorption, and not additions or most other reverse steps, which may be faster.", "cycle": {"simulation": "rev-vdW-DF2's at 400 °C", "outcome": "etching", "route": "A closed route for one unit of film, which doesn't run at any useful rate. It's pieced together from the commonest steps in any of that simulation's cycles, with a preference for taking up a co-reactant and for ordinary by-products.", "net": {"reaction": "MoCl5(g) + 5/2 H2(g) → Mo(s) + 5 HCl(g)", "electronic energy, and free energy at 200, 300 and 400 °C with each gas at 1 bar, in eV": {"rev-vdW-DF2": [0.67, -0.34, -0.55, -0.76], "r²SCAN+rVV10": [0.77, -0.23, -0.45, -0.65], "optB88-vdW": [1.02, 0.02, -0.2, -0.4], "RPBE": [0.49, -0.52, -0.73, -0.94]}, "agreement": "The functionals agree on the sign at 300 °C, where they differ by up to 0.53 eV, or 110% of its mean size.", "by_other_methods": {"about": "Enthalpy at 298 K, partly from measurement. The gases and the solid's free atoms are in each method, in Gaussians, with rev-vdW-DF2's vibrations. The atoms condense by their elements' measured enthalpies of sublimation (CRC Handbook, 2000), and a compound forms from its elements in rev-vdW-DF2. It has no spin–orbit coupling, whose lowering of a heavy atom would put deposition further downhill. No rate or simulation uses it. Against the tabulated enthalpies of 12 reductions of gaseous halides and oxides by H₂, the mean absolute error was 0.46 eV (20% of the mean size) in ωB97M-V, 0.55 (23%) in ωB97M(2) and 0.35 (15%) in CCSD(T). So ωB97M-V missed our pass mark (0.5 eV and 15%). On the 26 reactions by which the slabs' methods were checked, the mean absolute error was 0.72 eV (21% of the mean size) in ωB97M-V, 0.85 (25%) in ωB97M(2) and 0.32 (9.4%) in CCSD(T). On the 3 that burn ligands, the mean absolute error was 1.68 eV (2.7% of the mean size) in ωB97M-V, 1.68 (2.7%) in ωB97M(2) and 0.32 (2.1%) in CCSD(T) (on the 1 that gave a value). No scored case had Rh or Ir.", "enthalpy_at_25_°C_eV": {"CCSD(T)": -1.01, "ωB97M-V": -1.13, "ωB97M(2)": -0.66}}}, "doses": [{"dose": "MoCl5", "sum": "2/3 Mo(s) + MoCl5(g) → 5/3 MoCl3*", "steps": [{"step": "MoCl5(g) → MoCl5*", "rev-vdW-DF2": [-6.95, 0.0, 3.7, 3.6, 3.6], "r²SCAN+rVV10": [-7.53, 0.0, 3.7, 3.6, 3.6], "optB88-vdW": [-6.86, 0.0, 3.7, 3.6, 3.6], "RPBE": [-4.98, 0.0, 3.7, 3.6, 3.6]}, {"step": "MoCl5* → MoCl2* + 3 Cl*, with no saddle by assumption", "note": "Many starts of MoCl5* fell apart as they relaxed on the learned potential PET-MAD, so the simulation lets it split and rejoin with no saddle, beside any path that has one. DFT didn't test that.", "reaction_energy_eV": {"rev-vdW-DF2": -2.93, "r²SCAN+rVV10": -3.2, "optB88-vdW": -2.94, "RPBE": -3.15}}, {"step": "MoCl2* + Cl* → MoCl3*", "times": "5/3", "rev-vdW-DF2": [0.18, 0.43, 7.7, 8.5, 9.1], "r²SCAN+rVV10": [0.24, 0.51, 6.8, 7.8, 8.4], "optB88-vdW": [0.18, 0.4, 8.1, 8.8, 9.3], "RPBE": [0.14, 0.32, 8.9, 9.5, 9.9], "bonds_at_the_saddle": "Mo–Cl 3.53 Å", "log10_prefactor": 12.3}, {"step": "Mo(s) → Mo*", "times": "2/3", "reaction_energy_eV": {"rev-vdW-DF2": 0.21, "r²SCAN+rVV10": 0.24, "optB88-vdW": 0.19, "RPBE": 0.17}}, {"step": "Mo* + Cl* → MoCl*", "times": "2/3", "rev-vdW-DF2": [-0.15, 0.24, 9.7, 10.1, 10.4], "r²SCAN+rVV10": [-0.15, 0.26, 9.4, 9.9, 10.3], "optB88-vdW": [-0.14, 0.25, 9.5, 10.0, 10.3], "RPBE": [-0.24, 0.27, 9.3, 9.8, 10.2], "bonds_at_the_saddle": "Mo–Cl 3.20 Å", "log10_prefactor": 12.2}, {"step": "MoCl* + Cl* → MoCl2*", "times": "2/3", "rev-vdW-DF2": [0.03, 0.26, 9.4, 9.9, 10.3], "r²SCAN+rVV10": [0.07, 0.3, 9.0, 9.5, 9.9], "optB88-vdW": [0.03, 0.27, 9.3, 9.8, 10.2], "RPBE": [-0.03, 0.3, 9.0, 9.5, 9.9], "bonds_at_the_saddle": "Mo–Cl 3.09 Å", "log10_prefactor": 12.2}]}, {"dose": "H2", "sum": "5/3 MoCl3* + 5/2 H2(g) → 5/3 Mo(s) + 5 HCl(g)", "steps": [{"step": "MoCl3* → MoCl2* + Cl*", "times": "5/3", "rev-vdW-DF2": [-0.18, 0.25, 10.2, 10.7, 11.0], "r²SCAN+rVV10": [-0.24, 0.28, 9.9, 10.4, 10.7], "optB88-vdW": [-0.18, 0.21, 10.5, 10.9, 11.2], "RPBE": [-0.14, 0.18, 10.9, 11.3, 11.5], "bonds_at_the_saddle": "Mo–Cl 3.53 Å", "log10_prefactor": 12.8}, {"step": "MoCl2* → MoCl* + Cl*", "times": "5/3", "rev-vdW-DF2": [-0.03, 0.23, 10.2, 10.7, 11.0], "r²SCAN+rVV10": [-0.07, 0.24, 10.1, 10.6, 10.9], "optB88-vdW": [-0.03, 0.24, 10.2, 10.6, 10.9], "RPBE": [0.03, 0.34, 9.1, 9.7, 10.2], "bonds_at_the_saddle": "Mo–Cl 3.09 Å", "log10_prefactor": 12.7}, {"step": "H2(g) → H2*", "times": "5/2", "rev-vdW-DF2": [-0.22, 0.0, 5.8, 5.7, 5.7], "r²SCAN+rVV10": [-0.3, 0.0, 5.8, 5.7, 5.7], "optB88-vdW": [-0.19, 0.0, 5.8, 5.7, 5.6], "RPBE": [-0.03, 0.0, 4.2, 4.3, 4.4]}, {"step": "MoCl* → Mo* + Cl*", "times": "5/3", "rev-vdW-DF2": [0.15, 0.39, 8.5, 9.2, 9.7], "r²SCAN+rVV10": [0.15, 0.41, 8.2, 9.0, 9.5], "optB88-vdW": [0.14, 0.39, 8.5, 9.2, 9.7], "RPBE": [0.24, 0.52, 7.1, 8.1, 8.7], "bonds_at_the_saddle": "Mo–Cl 3.20 Å", "log10_prefactor": 12.6}, {"step": "H2* → 2 H*", "times": "5/2", "rev-vdW-DF2": [-0.9, 0.1, 12.6, 12.6, 12.7], "r²SCAN+rVV10": [-1.05, 0.07, 12.9, 12.9, 12.9], "optB88-vdW": [-0.91, 0.12, 12.4, 12.5, 12.5], "RPBE": [-0.9, 0.1, 12.6, 12.6, 12.7], "bonds_at_the_saddle": "H–H 1.21 Å", "log10_prefactor": 13.5}, {"step": "Cl* + H* → HCl(g)", "times": "5", "note": "No minimum was found for HCl*, whose pieces stand for it.", "rev-vdW-DF2": [2.69, 2.69, -13.6, -8.6, -5.2], "r²SCAN+rVV10": [3.01, 3.01, -17.0, -11.4, -7.6], "optB88-vdW": [2.73, 2.73, -14.0, -9.0, -5.5], "RPBE": [2.17, 2.17, -8.0, -4.0, -1.3], "log10_prefactor": 15.0}, {"step": "Mo* → Mo(s)", "times": "5/3", "reaction_energy_eV": {"rev-vdW-DF2": -0.21, "r²SCAN+rVV10": -0.24, "optB88-vdW": -0.19, "RPBE": -0.17}}]}]}, "competing_reactions": {"fastest_steps_of_each_reactant_and_ligand": {"MoCl5*": [{"step": "MoCl5* → MoCl4* + Cl*", "note": "Its lowest proposed path had no saddle. Any further barrier is the height of a pose on that path over the lowest one. In DFT further bonds parted beyond its top.", "rev-vdW-DF2": [-0.64, 0.0, 13.0, 13.1, 13.0], "r²SCAN+rVV10": [-0.69, 0.0, 13.0, 13.1, 13.1], "optB88-vdW": [-0.76, 0.0, 13.0, 13.0, 12.9], "RPBE": [-0.72, 0.0, 12.7, 12.6, 12.5], "log10_prefactor": 13.1}, {"step": "MoCl5* → MoCl2* + 3 Cl*, with no saddle by assumption", "values": "as above"}, {"step": "MoCl5* → MoCl5(g)", "rev-vdW-DF2": [6.95, 6.95, -54.8, -42.1, -33.2], "r²SCAN+rVV10": [7.53, 7.53, -61.0, -47.2, -37.5], "optB88-vdW": [6.86, 6.86, -53.8, -41.3, -32.5], "RPBE": [4.98, 4.98, -33.8, -24.8, -18.4], "log10_prefactor": 19.0}], "H2*": [{"step": "H2* → H2(g)", "rev-vdW-DF2": [0.22, 0.22, 12.4, 12.7, 12.9], "r²SCAN+rVV10": [0.3, 0.3, 11.6, 12.0, 12.3], "optB88-vdW": [0.19, 0.19, 12.8, 13.0, 13.1], "RPBE": [0.03, 0.03, 13.0, 13.1, 13.1], "log10_prefactor": 14.7}, {"step": "H2* → 2 H*", "values": "as above"}]}, "the_precursor_alone": {"about": "One dose and purge of the precursor on the clean face at 400 °C, in rev-vdW-DF2's simulation.", "gases_given_off_less_taken_up_per_nm2": {"MoCl5(g)": -240, "MoCl4(g)": 240, "Cl2(g)": 120, "Cl(g)": 0.0062}, "left_on_each_nm2": {"Cl*": 2.2, "MoCl3*": 2.2, "Mo*": 0.97}, "doubt": "For its gases to leave at 400 °C, the model's crowding has to weaken their binding: MoCl4's by at least 3.0 eV and Cl2's by at least 3.8 eV. On a real face they may stay, or react in another way.", "one_of_its_routes": "MoCl5(g) → MoCl4(g) + 1/2 Cl2(g)", "steps": [{"step": "MoCl5(g) → MoCl5*", "values": "as above"}, {"step": "MoCl5* → MoCl4* + Cl*", "values": "as above"}, {"step": "MoCl4* → MoCl4(g)", "rev-vdW-DF2": [5.66, 5.66, -41.3, -31.0, -23.8], "r²SCAN+rVV10": [5.83, 5.83, -43.1, -32.5, -25.1], "optB88-vdW": [5.66, 5.66, -41.3, -31.0, -23.8], "RPBE": [3.8, 3.8, -21.5, -14.7, -9.9], "log10_prefactor": 18.7}, {"step": "2 Cl* → Cl2(g)", "times": "1/2", "note": "No minimum was found for Cl2*, whose pieces stand for it.", "rev-vdW-DF2": [5.98, 5.98, -48.2, -37.3, -29.6], "r²SCAN+rVV10": [6.59, 6.59, -54.7, -42.6, -34.2], "optB88-vdW": [6.04, 6.04, -48.9, -37.8, -30.1], "RPBE": [5.21, 5.21, -40.1, -30.6, -23.9], "log10_prefactor": 15.3}]}, "by_thermodynamics": {"about": "Each reactant's most favourable overall reaction by itself or with the film, whatever its rate, among the calculated solids and this network's gases, by rev-vdW-DF2's free energy at 300 °C.", "MoCl5": {"reaction": "3/2 Mo(s) + MoCl5(g) → 5/2 MoCl2(s)", "electronic energy, and free energy at 200, 300 and 400 °C with each gas at 1 bar, in eV": {"rev-vdW-DF2": [-3.11, -1.89, -1.65, -1.41], "r²SCAN+rVV10": [-3.41, -2.19, -1.95, -1.71], "optB88-vdW": [-3.35, -2.12, -1.88, -1.64], "RPBE": [-1.74, -0.52, -0.28, -0.04]}, "agreement": "The functionals agree on the sign at 300 °C, where they differ by up to 1.67 eV, or 116% of its mean size."}, "H2": "none"}, "decomposition_in_the_gas": {"method": "Single points in Gaussian bases in our DFT code, on PBE0-D3(BJ) structures, for the single steps that a search with the learned potential OrbMol-v2 found likeliest. Saddles have transition-state theory's rates, and bonds that break without one a ceiling, from rejoining at every collision. The rates are for 10 Pa of the vapour in 100 Pa of N2, and are forward ones alone, so less is lost where the products rejoin. Surfaces, chains and routes of several steps aren't counted, and can be far faster. Against 5 measured rates of silanes' and aluminium alkyls' eliminations at high pressure, the rates were off by a mean factor of 18.1 in ωB97M-V, 19.8 in PBE0-D3(BJ) and 86.0 in r²SCAN-D4. As free-energy barriers, in ωB97M-V, 8 differences between them of over 0.2 eV (0.68 on average) were 29% off, and 100% had the right sign. So ωB97M-V missed our pass mark (tenfold, with differences under 50% off and 85% right in sign). No transition metal's rate was checked, nor the slowing at low pressure. These rates aren't in the simulation.", "MoCl5": {"fastest_at_400_°C": "MoCl5 → MoCl4 + Cl", "log10 of a ceiling on the calculated channels' forward rate per second at 200, 300 and 400 °C": {"ωB97M-V": [-2.2, 0.4, 2.0], "PBE0-D3(BJ)": [-3.7, -0.8, 1.1], "r²SCAN-D4": [-5.9, -2.4, -0.1], "ωB97M(2)": [-4.0, -1.0, 0.9], "CCSD(T)": [-3.0, -0.3, 1.5]}}, "H2": {"fastest_at_400_°C": "H2 → 2 H", "log10 of a ceiling on the calculated channels' forward rate per second at 200, 300 and 400 °C": {"ωB97M-V": [-39.8, -31.6, -25.8], "PBE0-D3(BJ)": [-38.0, -30.1, -24.5], "r²SCAN-D4": [-39.4, -31.3, -25.6], "ωB97M(2)": [-39.8, -31.6, -25.8], "CCSD(T)": [-40.2, -31.9, -26.1]}}}}, "simulated_growth": {"about": "Simulated every 25 °C. Growth is the metal's atoms a nm² in the last cycle, and counts from 0.15. It's unlimited, as in chemical vapour deposition, if it's over 30 or if a dose of the precursor by itself still deposits over a quarter as much after 200 to 1,900 s of it, on the shared steps, which lack any traps or routes that this cycle's add. That deposit may then still be changing, by tenfold or more. What one reactant deposits otherwise is named at about that share, and etching is a net loss of the metal. Such rates assume an endless supply of gas. Self-limited growth needn't be saturated, since the cycle may clear the residues that stop a reactant by itself. A window is where growth is self-limited, the metal's share of the deposit is within 9 at.% of the film's, the precursor doesn't go on depositing with its residues, and no foreign solid is named. One is named only if it's favoured at the end of every dose (in unlimited growth, of the precursor's), among the elements and the incomplete set of compounds, nearly all binary, that were calculated. The face also has to hold over one atom a nm² of each of its foreign elements, even if only in whole ligands, so a solid may be favoured within a window too. Of several, the one that gains most for each of its atoms is named, though another may be more stable. All four functionals put every checked deposition from a halide, a carbonyl or RuO4 too far uphill, by about half of its enthalpy's mean size, so a lack of growth, or etching, may be false even where they agree.", "doubt": "MoCl4 leaves as fast as its vapour pressure in the model allows at 75 °C in optB88-vdW. That rate is an upper bound, and the pressure can be several powers of ten off, so any etching, onset or end of growth there is unsure.", "rev-vdW-DF2": {"outcomes": {"50 to 100 °C": "no growth of Mo", "125 to 300 °C": "etching", "325 °C": "no growth of Mo", "350 to 650 °C": "etching"}, "°C": [100, 150, 200, 250, 300, 350, 400], "Mo in a cycle": [-0.052, -0.88, -0.89, -0.79, -0.22, -0.26, -1.0], "Mo from the precursor alone": [0, 0, 0, 0, 0, -0.038, -2.7], "at_325_°C_where_the_cycles_give_no_growth": {"left_on_each_nm2": {"Cl*": 6.5, "Mo*": 0.62}}}, "r²SCAN+rVV10": {"outcomes": {"50 to 125 °C": "no growth of Mo", "150 to 325 °C": "etching", "350 to 400 °C": "no growth of Mo", "425 to 650 °C": "etching"}, "°C": [100, 150, 200, 250, 300, 350, 400], "Mo in a cycle": [0, -0.71, -0.73, -0.73, -0.45, -0.08, -0.097], "Mo from the precursor alone": [0, 0, 0, 0, 0, 0, -0.015], "at_400_°C_where_the_cycles_give_no_growth": {"left_on_each_nm2": {"Cl*": 6.2, "Mo*": 0.56}}}, "optB88-vdW": {"outcomes": {"50 to 100 °C": "no growth of Mo", "125 to 650 °C": "etching"}, "°C": [100, 150, 200, 250, 300, 350, 400], "Mo in a cycle": [-0.022, -0.92, -0.92, -0.88, -0.46, -0.29, -1.2], "Mo from the precursor alone": [0, 0, 0, 0, 0, -0.031, -2.1], "at_100_°C_where_the_cycles_give_no_growth": {"left_on_each_nm2": {"Cl*": 7.4, "H*": 2.4, "Mo*": 0.087}}}, "RPBE": {"outcomes": {"50 to 650 °C": "etching"}, "°C": [100, 150, 200, 250, 300, 350, 400], "Mo in a cycle": [-1.5, -1.5, -1.7, -1.6, -2.1, -11, -140], "Mo from the precursor alone": [0, 0, -0.4, -2.0, -2.5, -12, -140]}, "rev-vdW-DF2, if every adsorbate crowds every other": {"50 to 325 °C": "no growth of Mo, with solid MoCl2 favoured", "350 to 650 °C": "etching"}, "rev-vdW-DF2, if a metal atom can join or leave the film with one halogen, as at a kink": {"50 to 650 °C": "etching"}}, "one_simulated_cycle": {"about": "Cycle 3 of rev-vdW-DF2's simulation at 400 °C, on each nm². Only the largest amounts are given.", "doses": [{"dose": "MoCl5", "gases_given_off_less_taken_up": {"MoCl4(g)": 240, "MoCl5(g)": -240, "Cl2(g)": 120, "Cl(g)": 0.0062}, "left_after_its_purge": {"Cl*": 2.2, "MoCl3*": 2.2, "Mo*": 0.97}}, {"dose": "H2", "gases_given_off_less_taken_up": {"HCl(g)": 2.6, "H2(g)": -1.3}, "left_after_its_purge": {"Cl*": 6.2, "Mo*": 0.97}}]}, "simulated_window_up_to_400_°C": {"rev-vdW-DF2": "none", "r²SCAN+rVV10": "none", "optB88-vdW": "none", "RPBE": "none", "agreement": "No functional has one.", "rev-vdW-DF2, if every adsorbate crowds every other": "none", "rev-vdW-DF2, if the steps whose tops weren't found have no barrier": "none", "rev-vdW-DF2, if a metal atom can join or leave the film with one halogen, as at a kink": "none"}}